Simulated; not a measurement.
{"formula": "MoMnP", "space_group": "P-62m", "property": "plasma frequency and Fermi velocity", "method": {"name": "r²SCAN", "program": "The DFT code and BoltzTraP2 26.3.1", "known_error": "In our tests on 28 metals, its plasma frequencies missed the measured ones by 13% in the median and were mostly too high, most of all in the magnets Fe and FeSn, at 1.7 and 2.6 times the measured."}, "notes": ["BoltzTraP2 interpolated the bands from 402 irreducible k-points. The sums over the Fermi surface are at 300 K, without spin–orbit coupling, averaged over magnetic domains. The plasma frequency is Drude's, unscreened. All electrons are taken to have one mean free path λ, which isn't calculated. Correlations that make electrons heavier are left out.", "These are the figures of the magnetic order that is given, and can change much with that order.", "The remaining notes are on the crystal's structure and ground state.", "r²SCAN can give a metal moments that are too large, or that the real one lacks, and can choose the wrong order."], "caution": "The crystal's structure or ground state is in some doubt; see the notes after the results.", "structure": {"cell": {"a": 6.039, "c": 3.64}, "sites": [["Mo", "3f", 0.4093, 0, 0], ["Mn", "3g", 0.7515, 0, 0.5], ["P", "1a", 0, 0, 0], ["P", "2d", "1/3", "2/3", 0.5]], "relaxed_in": "r²SCAN", "starting_structure": "a calculated one from the Alexandria database"}, "values": {"plasma_frequency_eV": 2.12, "rms_fermi_velocity_1e5_m_per_s": 2.27, "resistivity_times_mean_free_path_1e-16_ohm_m2": 26.0, "lowest_plasma_frequency_eV": 1.82, "highest_plasma_frequency_eV": 2.62, "resistivity_times_mean_free_path_along_best_axis_1e-16_ohm_m2": 17.6, "resistivity_times_mean_free_path_along_worst_axis_1e-16_ohm_m2": 34.1}, "ground_state": {"method": "r²SCAN", "program": "dft", "energy_above_hull_meV_per_atom": 21, "magnetic_order": "antiferromagnetic"}, "notes_on_the_results": {"notes": ["The plasma frequency is 1.82 eV in the ab plane and 2.62 along c, with a root mean square of 2.12. On their own k-mesh, these sums have 0.43 states per eV and atom at the Fermi level.", "The resistivity times λ is 34.1 × 10⁻¹⁶ Ω m² in the ab plane and 17.6 along c, with a harmonic mean of 26.0.", "The remaining notes are on the crystal's structure and ground state.", "Another structure of this formula, one built by analogy with a form of MoFeP, in space group Pnma, lies 12 meV per atom below the crystal.", "A non-collinear magnetic order, of which none was calculated, is likely to be lower.", "In its magnetic order, a distortion strains the crystal by up to 0.4% and shifts atoms by up to 0.02 Å, which is averaged out in the structure that is given."]}, "run_times": {"this_property": ["r²SCAN single point with band energies, 5 runs (18 atoms, 392 k-points, spin-polarised): from 31 s (bands at 70 k-points) to 1.9 min (bands at 320 k-points) on 16 vCPUs, summing to 6.3 min.", "BoltzTraP2, band interpolation and Boltzmann transport, 3 runs (18 atoms, 24 bands): from 12 s (70 irreducible k-points) to 17 s (402 irreducible k-points) on 4 vCPUs (AMD EPYC), summing to 44 s.", "Together these used 1.7 vCPU-hours."]}}